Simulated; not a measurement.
{"formula": "Na2Ba2SrAl4F20", "space_group": "P2_1/c", "property": "band gap under pressure", "method": {"name": "r²SCAN, from cells of slightly less and more volume with the shape and atoms relaxed, at 0 K", "program": "dft", "known_error": "In our tests of r²SCAN on nine mostly stiff crystals without moments, the gap's dE/d ln V was on average 1.0 eV from the measured one and its dE/dP 7 meV per GPa, though a soft crystal's error per GPa can be many times that."}, "notes": ["The remaining notes are on the crystal's structure and ground state.", "The gap of a halide in r²SCAN is typically 25 to 35% too narrow, by our tests."], "values": {"gap_slope_with_pressure_meV_per_GPa": 82.7, "gap_slope_with_log_volume_eV": -5.57, "least_direct_gap_slope_with_log_volume_eV": -5.57, "hydrostatic_bulk_modulus_GPa": 67.3}, "structure": {"cell": {"a": 5.233, "b": 20.233, "c": 8.735, "beta": 126.23}, "sites": [["Na", "4e", 0.2291, 0.0901, 0.7338], ["Ba", "4e", 0.0264, 0.2223, 0.0071], ["Sr", "2a", 0, 0, 0], ["Al", "4e", 0.2983, 0.6012, 0.2851], ["Al", "4e", 0.4787, 0.6374, 0.961], ["F", "4e", 0.0983, 0.6762, 0.8404], ["F", "4e", 0.121, 0.0995, 0.423], ["F", "4e", 0.184, 0.6043, 0.4421], ["F", "4e", 0.3088, 0.6891, 0.2791], ["F", "4e", 0.3082, 0.5136, 0.2998], ["F", "4e", 0.2888, 0.1021, 0.0153], ["F", "4e", 0.3119, 0.5672, 0.8066], ["F", "4e", 0.3413, 0.2067, 0.3827], ["F", "4e", 0.42, 0.5959, 0.1247], ["F", "4e", 0.4605, 0.1775, 0.6996]], "relaxed_in": "r²SCAN", "starting_structure": "a calculated one from the Materials Project"}, "ground_state": {"method": "r²SCAN", "program": "dft", "energy_above_hull_meV_per_atom": 1, "band_gap_eV": 8.29, "magnetic_order": "none"}, "notes_on_the_results": {"notes": ["With 2% less and more volume (steps of 0.02 in ln V), and the shape and atoms relaxed, the pressure changes by +1.41 and −1.29 GPa, which is a bulk modulus of 67.3 GPa. Each 1% of volume changes a by 0.38%, b by 0.32% and c by 0.34%, and the angles too.", "The r²SCAN gap changes by +111 meV when squeezed and by −112 meV when stretched, so dE/d ln V is −5.57 eV and dE/dP is 82.7 meV per GPa.", "The gap stays direct, so the least direct gap has nearly the same slope."]}, "run_times": {"this_property": ["r²SCAN relaxation in a fixed cell, 9 runs (58 atoms, 72 k-points): from 61 s (2 steps) to 2.0 min (5 steps) on 16 vCPUs (Intel Xeon), summing to 13 min.", "r²SCAN single point with band energies, 3 runs (58 atoms, 16 k-points, bands at 40 k-points): 30 to 61 s each on 16 vCPUs (Intel Xeon), summing to 2.4 min.", "Together these used 4.2 vCPU-hours."]}}